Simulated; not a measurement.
{"formula": "CdV2O6", "space_group": "C2/m", "property": "Bader charges", "method": {"name": "r²SCAN, with Bader's analysis of the density", "program": "our DFT code", "known_error": "In our tests on over 100 crystals, our DFT code's and VASP's mean charges of an element differed by 0.01 e in the median, and by about 0.3 e at most, in perchlorates, where our DFT code's match a calculation with all the electrons."}, "notes": ["Sites are numbered by element in the order of the structure's list, and are given only where an element's atoms differ by 0.05 e or more.", "A Bader charge is not an oxidation state: in a salt it's usually smaller, and in an alloy it also counts how the atoms share the space.", "Our own script averages the atoms' charges, and gives any maximum of the density on a bond between two like atoms of a non-metal or metalloid to those atoms.", "The remaining notes are on the crystal's structure and ground state.", "In our tests on thirteen oxides of pentavalent V, the gap in r²SCAN was from 13% narrower than the measured one to 30% wider, and more often wider."], "values": {"mean_charges_e": {"Cd": 1.46, "V": 2.31, "O": -1.01}, "charges_of_unlike_sites_e": {"O1": -0.89, "O2": -1.14, "O3": -1.01}, "mean_basin_volumes_Å3": {"Cd": 14.2, "V": 7.2, "O": 15.5}}, "structure": {"cell": {"a": 9.895, "b": 3.593, "c": 7.074, "beta": 102.87}, "sites": [["Cd", "2a", 0, 0, 0], ["V", "4i", 0.2346, 0, 0.674], ["O", "4i", 0.0844, 0, 0.7325], ["O", "4i", 0.2477, 0, 0.3963], ["O", "4i", 0.3605, 0, 0.8777]], "relaxed_in": "r²SCAN", "starting_structure": "a calculated one from the Materials Project"}, "ground_state": {"method": "r²SCAN", "program": "our DFT code", "energy_above_hull_meV_per_atom": 0, "magnetic_order": "none"}, "run_times": {"this_property": ["Our DFT code, r²SCAN single point with Bader charges (9 atoms, 384 k-points): 16 s on 4 vCPUs (AMD EPYC)."]}}